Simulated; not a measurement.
{"formula": "Cs3Ga2S4", "space_group": "C2/c", "property": "relaxed structure and formation energy", "method": {"name": "r²SCAN+rVV10", "program": "dft"}, "notes": ["The hull is built from a list of measured and predicted phases of these elements, in the same method. Most of those were relaxed by a learned potential and then loosely by DFT, which in a few left the potential's cell as it was.", "The states at the Fermi level are averaged over about 0.1 eV.", "A label such as Cs1 counts that element's sites, in the structure's order.", "The formation energy is relative to bcc Cs, α-Ga and orthorhombic S₈.", "Our list of phases has no other structure of this formula, so none was compared."], "values": {"formation_energy_eV_per_atom": -1.124, "energy_above_hull_meV_per_atom": 154, "cohesive_energy_eV_per_atom": 3.42, "band_gap_eV": 0.0, "states_at_fermi_level_per_eV_per_atom": 0.18, "unenhanced_sommerfeld_coefficient_mJ_per_K2_per_mol_of_atoms": 0.43, "density_g_per_cm3": 3.82, "volume_Å3_per_atom": 32.19, "magnetic_order": "none", "dimensions_of_bonding": 3, "is_polar": false, "nearest_neighbours_Å": {"Ga–S": 2.34, "Cs–S": 3.34}, "neighbours": {"Cs1": "6 S (2 at 3.34, 2 at 3.56 and 2 at 3.66 Å)", "Cs2": "7 S (6 at 3.43 to 3.76 and 1 at 4.36 Å), 3 Ga (1 at 3.60, 1 at 3.94 and 1 at 4.09 Å) and 1 Cs at 3.95 Å [1 more S at 4.65 Å]", "Ga": "4 S at 2.34 to 2.46 Å [GaS₄ tetrahedron, angles 97 to 119°]", "S1": "2 Ga at 2.36 and 2.38 Å (83° apart) and 5 Cs (4 at 3.44 to 3.67 and 1 at 4.36 Å)", "S2": "2 Ga at 2.34 and 2.46 Å (146° apart) and 5 Cs at 3.34 to 3.76 Å"}, "shortest_distances_of_other_pairs_Å": {"Ga–Ga": 3.15}, "lowest_mixture_of_other_formulas": [{"formula": "Cs3GaS3", "space_group": "P2_1/c", "share_of_atoms": 0.495, "formation_energy_eV_per_atom": -1.364, "structure_is_by_analogy": true}, {"formula": "CsGaS2", "space_group": "C2/c", "share_of_atoms": 0.465, "formation_energy_eV_per_atom": -1.284, "structure_is_from": "OQMD"}, {"formula": "CsGa7", "space_group": "R-3m", "share_of_atoms": 0.04, "formation_energy_eV_per_atom": -0.165, "structure_is_from": "the Materials Project"}], "energy_above_that_mixture_meV_per_atom": 154}, "structure": {"cell": {"a": 14.186, "b": 10.799, "c": 7.674, "beta": 99.68}, "sites": [["Cs", "4e", 0, 0.1018, 0.25], ["Cs", "8f", 0.1253, 0.3627, 0.5682], ["Ga", "8f", 0.2113, 0.1171, 0.94], ["S", "8f", 0.1324, 0.2999, 0.01], ["S", "8f", 0.1874, 0.0441, 0.6315]], "relaxed_in": "r²SCAN+rVV10", "before_relaxation": {"source": "a guess, made by putting other elements into a known structure and scaling its cell", "space_group": "C2/c", "cell": {"a": 14.061, "b": 11.256, "c": 7.954, "beta": 95.73}, "sites": [["Cs", "4e", 0, 0.1111, 0.25], ["Cs", "8f", 0.1278, 0.3701, 0.5878], ["Ga", "8f", 0.2014, 0.1187, 0.9234], ["S", "8f", 0.12, 0.3151, 0.0124], ["S", "8f", 0.1691, 0.0654, 0.6018]]}}, "notes_on_the_results": {"notes": ["DFT reaches this structure both by itself and after a learned potential has taken the relaxation's first steps. No distortion of lower symmetry was looked for, except any that an order of spins or orbitals brings, so the crystal may be unstable against one.", "Through its 4 S, Ga shares an edge with 1 Ga, and corners with 2 Ga (Ga–S–Ga 146°). That count leaves out Cs.", "No moments survive from a start with parallel spins.", "Its electrons could fill whole bands, but these overlap the next by at least 1.10 eV."], "on_the_method": {"known_error": "On compounds with a large volume per atom in our tests, it missed measured formation enthalpies by 0.06 eV per atom and volumes by 1.7% on average. Its competing phases and elements may have used any of our builds. Put on one zero, their energies agreed within 0.13 meV per atom in nine of ten, but about one magnetic run in fifty ended in another state."}}, "run_times": {"relaxation_and_ground_state": ["The learned potential PET-MAD, first guess at the structure, which DFT may not use (18 atoms): 10 s on 4 vCPUs (Intel Xeon).", "r²SCAN+rVV10 single point, 5 runs (18 atoms): from 8 s (60 k-points, light settings) to 31 s (180 k-points) on 16 vCPUs (Intel Xeon), summing to 75 s.", "r²SCAN+rVV10 relaxation, 3 runs (18 atoms): from 11 s (24 k-points, 6 steps) to 37 s (64 k-points, 7 steps) on 16 vCPUs (Intel Xeon), summing to 62 s.", "r²SCAN+rVV10 single point with band energies (18 atoms, 80 k-points, bands at 134 k-points): 24 s on 16 vCPUs (Intel Xeon).", "Together these used 44 vCPU-minutes."]}}